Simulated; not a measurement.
{"formula": "NaLi2NpO4", "space_group": "I-4m2", "property": "magnetic ground state among collinear orders", "method": {"name": "r²SCAN+U (U = 1 eV on Np)", "program": "dft", "known_error": "Our tests don't give its error for the magnetic order of a compound of Np or Pu, and it can choose the wrong order, or give one to a crystal that really has none."}, "notes": ["The moments are spins alone, and a site's is that within a sphere whose radius is about 0.4 of its atom's shortest bond.", "A label such as O2 counts that element's sites, in the structure's order.", "The values with spin–orbit coupling rest on a further run, with no atom moved and the spins started along c. All the others leave it out. A small change in an actinide's spin doesn't show that the coupling matters little.", "The moments on neptunium are the spins alone, without the orbital moment, which opposes the spin and is usually as large or larger. The real moments on neptunium, and their order, may be quite different, or they may vanish.", "With spin–orbit coupling a gap in r²SCAN+U is usually too narrow, so it needn't be nearer the real one than the gap without."], "caution": "Some of these results are doubtful; see the notes after them.", "structure": {"cell": {"a": 4.541, "c": 8.877}, "sites": [["Na", "2a", 0, 0, 0], ["Li", "2b", 0, 0, 0.5], ["Li", "2c", 0, 0.5, 0.25], ["Np", "2d", 0, 0.5, 0.75], ["O", "4e", 0, 0, 0.2625], ["O", "4f", 0, 0.5, 0.5285]], "relaxed_in": "r²SCAN+U (U = 1 eV on Np)", "starting_structure": "a calculated one from the Alexandria database"}, "values": {"magnetic_order": "antiferromagnetic", "kind_of_order_is_decided_in_this_method": true, "net_moment_μB_per_formula_unit": 0.0, "site_moments_μB": {"Np": [1.71, -1.71], "O2": [0.09, -0.09]}, "with_spin_orbit": {"sizes_of_spin_moments_μB": {"Np": 1.61}}, "without_it_on_the_same_k_points": {"sizes_of_spin_moments_μB": {"Np": 1.71}}, "list_of_orders": [{"order": "the ground state's order (spins opposed in all of the Np–Np pairs at 4.54 Å, none at 5.46 Å and all at 5.48 Å)", "energy_meV_per_magnetic_atom": -4.2}, {"order": "spins opposed in all of the Np–Np pairs at 4.54 Å, all at 5.46 Å and none at 5.48 Å", "energy_meV_per_magnetic_atom": -4.1}, {"order": "spins opposed in half of the Np–Np pairs at 4.54 Å, half at 5.46 Å and none at 5.48 Å", "energy_meV_per_magnetic_atom": -2.1}, {"order": "spins opposed in half of the Np–Np pairs at 4.54 Å, none at 5.46 Å and half at 5.48 Å", "energy_meV_per_magnetic_atom": -1.9}, {"order": "parallel spins", "energy_meV_per_magnetic_atom": 0}]}, "ground_state": {"method": "r²SCAN+U", "program": "dft", "energy_above_hull_meV_per_atom": 41}, "notes_on_the_results": {"notes": ["By their coarse meshes of k-points, the list's energies can be several meV off.", "Spins are opposed in all of the Np–Np pairs at 4.54 Å and in half at 5.48 Å. The spins form alternating (110) layers, 3.2 Å apart. The pairs that O bridges at over 140° are Np–O–Np at 4.54 Å (174°), all opposed.", "This is the lowest state found from eight collinear starts. The list's distances and energies, per Np, are from rougher runs with fewer k-points, on the structure relaxed from parallel spins. With the two compared states relaxed and with the full k-points, this state lies 4.2 meV per Np below parallel spins. The list leaves out further states, from −1.7 up.", "An order of the f orbitals strains the crystal by up to 0.5% and shifts atoms by up to 0.05 Å, which is averaged out in the structure that is given.", "The electrons with a U may settle in several states, and this is the lowest that a search found in this cell. The orbitals with a U have less symmetry than the starting structure, and the atoms were free to follow. A run that starts from free atoms' orbitals, with high parallel spins, ends instead in another insulating state. That lies 21 meV per atom above the lowest state that a search of the orbitals finds, with both on a starting guess that a learned potential had relaxed and DFT hadn't."]}}